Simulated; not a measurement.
{"formula": "ScTi5In2", "space_group": "Amm2", "property": "magnetic moments under pressure", "method": {"name": "r²SCAN, from cells of slightly less and more volume with the shape and atoms relaxed, at 0 K", "program": "dft", "known_error": "In our tests of r²SCAN on three strongly magnetic metals, the net moment's fall with pressure was within 12% of the measured one in two of them, but three times too small in YFe₂, and in 29 crystals whose d ln m/d ln V was 1 or more, another meta-GGA found no magnetic order in half, and typically differed by a factor of two in the rest."}, "notes": ["The remaining notes are on the crystal's structure and ground state.", "r²SCAN can give a metal moments that are too large, or that the real one lacks, and can choose the wrong order."], "caution": "Some of these results are doubtful; see the notes after them.", "structure": {"cell": {"a": 4.876, "b": 5.913, "c": 10.791}, "sites": [["Sc", "2a", 0, 0, 0], ["Ti", "2b", 0.5, 0, 0.3562], ["Ti", "4d", 0, 0.237, 0.2518], ["Ti", "4e", 0.5, 0.2594, 0.611], ["In", "2a", 0, 0, 0.5122], ["In", "2b", 0.5, 0, 0.8462]], "relaxed_in": "r²SCAN", "starting_structure": "a calculated one from the Open Quantum Materials Database"}, "values": {"log_moment_slope_with_log_volume": 0.86, "hydrostatic_bulk_modulus_GPa": 91.0}, "ground_state": {"method": "r²SCAN", "program": "dft", "energy_above_hull_meV_per_atom": 39, "magnetic_order": "ferromagnetic"}, "notes_on_the_results": {"notes": ["With 2% less and more volume (steps of 0.02 in ln V), and the shape and atoms relaxed, in the same magnetic order, the pressure changes by +1.90 and −1.74 GPa, which is a bulk modulus of 91.0 GPa. Each 1% of volume changes a by 0.36%, b by 0.35% and c by 0.29%.", "The integral of the spin density's size, which is 1.08 μB per atom, changes by −1.69% when squeezed and by +1.77% when stretched, so d ln m/d ln V is 0.86. The net moment changes by −0.117 and +0.124 μB per formula unit.", "Its elastic constants didn't settle whether the structure is mechanically stable, and these results are for it with its symmetry kept.", "The remaining notes are on the crystal's structure and ground state.", "The search of magnetic orders also led to another form, with space group Pm and 19.34 Å³ per atom, which is 8 meV per atom lower, and which the energy above the hull doesn't count."]}, "run_times": {"this_property": ["r²SCAN relaxation in a fixed cell, 6 runs (8 atoms, 576 k-points, spin-polarised): from 29 s to 1.9 min (both of those: 3 steps) on 16 vCPUs, summing to 5.2 min."]}}